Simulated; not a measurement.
{"formula": "Mg3Pd4Ga", "space_group": "I4/mmm", "property": "relaxed structure and formation energy", "method": {"name": "r²SCAN", "program": "dft", "known_error": "On alloys and other crystals with few anions or none in our tests, it missed measured formation enthalpies by 0.05 eV per atom and volumes by 1.5% on average. Its competing phases and elements may have used any of our builds. Put on one zero, their energies agreed within 0.13 meV per atom in nine of ten, but about one magnetic run in fifty ended in another state."}, "notes": ["A learned potential took the relaxation's first steps, and DFT finished it. No distortion of lower symmetry was looked for, except any that an order of spins or orbitals brings, so the crystal may be unstable against one.", "The hull is built from a list of measured and predicted phases of these elements, in the same method. Most of those were relaxed by a learned potential and then loosely by DFT, which in a few left the potential's cell as it was.", "In our tests the cohesive energies of 22 transition metals missed by 0.4 eV per atom on average, and a compound carries its elements' errors in proportion.", "The states at the Fermi level are averaged over about 0.1 eV.", "A label such as Mg1 counts that element's sites, in the structure's order.", "The formation energy is relative to hcp Mg, fcc Pd (ferromagnetic in r²SCAN, unlike the real metal; the moments lower that metal by about 10 meV per Pd atom) and α-Ga.", "Our list of phases has no other structure of this formula, so none was compared."], "values": {"formation_energy_eV_per_atom": -0.718, "energy_above_hull_meV_per_atom": 1, "cohesive_energy_eV_per_atom": 3.76, "band_gap_eV": 0.0, "states_at_fermi_level_per_eV_per_atom": 0.4, "unenhanced_sommerfeld_coefficient_mJ_per_K2_per_mol_of_atoms": 0.95, "density_g_per_cm3": 7.71, "volume_Å3_per_atom": 15.31, "magnetic_order": "none", "dimensions_of_bonding": 3, "is_polar": false, "nearest_neighbours_Å": {"Mg–Pd": 2.67, "Pd–Ga": 2.67}, "neighbours": {"Mg1": "8 Pd at 2.67 Å and 4 Ga at 3.05 Å", "Mg2": "8 Pd at 2.75 Å and 4 Mg at 3.05 Å", "Pd": "6 Mg (2 at 2.67 and 4 at 2.75 Å), 2 Ga at 2.67 Å and 5 Pd (4 at 3.05 and 1 at 3.15 Å)", "Ga": "8 Pd at 2.67 Å and 4 Mg at 3.05 Å"}, "lowest_mixture_of_other_formulas": [{"formula": "Mg5Pd6Ga", "space_group": "Immm", "share_of_atoms": 0.5, "formation_energy_eV_per_atom": -0.721, "structure_is_from": "Alexandria"}, {"formula": "Mg2Pd3Ga", "space_group": "P-3m1", "share_of_atoms": 0.5, "formation_energy_eV_per_atom": -0.717, "structure_is_by_analogy": true}], "energy_above_that_mixture_meV_per_atom": 1}, "structure": {"cell": {"a": 4.32, "c": 13.125}, "sites": [["Mg", "2a", 0, 0, 0], ["Mg", "4e", 0, 0, 0.2501], ["Pd", "8g", 0, 0.5, 0.1198], ["Ga", "2b", 0, 0, 0.5]], "relaxed_in": "r²SCAN", "before_relaxation": {"source": "a calculated one from the Alexandria database", "space_group": "I4/mmm", "cell": {"a": 4.431, "c": 12.808}, "sites": [["Mg", "2a", 0, 0, 0], ["Mg", "4e", 0, 0, 0.2507], ["Pd", "8g", 0, 0.5, 0.1206], ["Ga", "2b", 0, 0, 0.5]]}}, "notes_on_the_results": {"notes": ["The relaxed crystal is itself among the listed phases, one from Alexandria.", "No lower state came from starting with parallel spins."]}, "run_times": {"relaxation_and_ground_state": ["The learned potential PET-MAD, first guess at the structure, which DFT may not use (8 atoms): 16 s on 4 vCPUs (Intel Xeon).", "r²SCAN single point, 5 runs (8 atoms): from 7 s (256 k-points, light settings) to 14 s (800 k-points) on 4 vCPUs (AMD EPYC), summing to 51 s.", "r²SCAN relaxation (8 atoms, 288 k-points, 14 steps): 29 s on 4 vCPUs (AMD EPYC).", "r²SCAN single point with band energies (8 atoms, 400 k-points, bands at 172 k-points): 21 s on 4 vCPUs (AMD EPYC).", "Together these used 7.8 vCPU-minutes."]}}